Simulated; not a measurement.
{"formula": "SrSnSi3O9", "space_group": "P-6c2", "property": "point defect", "of": {"defect": "F on O's site", "site": ["O", "12l", 0.0873, 0.3969, 0.1135]}, "method": {"name": "HSE06 supercell at one k-point, with the atoms held where r²SCAN left them after a search in PBEsol, and corrected for its size", "program": "VASP 6.6.1, with our DFT code for the band gap and the permittivities, and pydefect 0.10.1 for the correction"}, "notes": ["Charges from +1 to −1 were calculated, in a supercell of 84 atoms whose images lie 9.9 Å apart. There, at one mean-value k-point, away from Γ, VASP relaxed twelve defect structures with PBEsol, and then, with r²SCAN, the best at each charge that the defect held. A relaxation stops, often at its first step in the second functional, once it is predicted to gain under 4 meV more in the first or 8 meV in the second, and that gain is counted. One that runs out of steps may have up to 50 meV left. The size correction (after Kumagai and Oba) uses a static permittivity of 7.2 to 7.6 by axis. Of two sites it is on the one that is lowest at a charge of +1, by 0.84 eV in PBEsol. Its other charges were started only there, and on another site its levels may differ.", "VASP then ran HSE06 on three of the defect's structures and on the perfect cell, with the atoms held. Those are the states that were stable in r²SCAN or might become so, and the hybrid hasn't tested any other charge. The valence-band top is the perfect cell's highest level, moved by r²SCAN's step from its k-point to the true top, and the gap of 5.7 eV is HSE06's by our DFT code. These values leave out spin–orbit coupling, which hardly changes the ground state's gap.", "Only the nearest neighbours are listed, so longer bonds may be left out.", "The remaining notes are on the crystal's structure and ground state.", "The gap in r²SCAN is typically 20 to 30% too narrow, by our tests."], "caution": "Some of these results are doubtful; see the notes after them.", "values": {"host_band_gap_eV": 5.73, "stable_charges": [1, -1], "transition_levels": [{"charges": "+1/-1", "above_valence_band_eV": 4.57, "below_conduction_band_eV": 1.16}]}, "structure": {"cell": {"a": 6.614, "c": 9.902}, "sites": [["Sr", "2a", 0, 0, 0], ["Sn", "2c", "1/3", "2/3", 0], ["Si", "6k", 0.4379, 0.0497, 0.25], ["O", "6k", 0.4157, 0.2852, 0.25], ["O", "12l", 0.0873, 0.3969, 0.1135]], "relaxed_in": "r²SCAN", "starting_structure": "a guess, made by putting other elements into another crystal's structure, and relaxing or resizing it with learned potentials"}, "ground_state": {"method": "r²SCAN", "program": "our DFT code", "energy_above_hull_meV_per_atom": 0, "magnetic_order": "none"}, "notes_on_the_results": {"notes": ["As the Fermi level rises through the gap, the defect's charge goes from +1 to −1. (+1/−1) lies 4.57 eV above the valence-band top and 1.16 eV below the conduction-band bottom. It takes more than one electron at once (negative U), and there the charge 0 lies 0.16 eV higher.", "Counting from the valence-band top, the study from r²SCAN's energies, in the same gap, has (+1/−1) at 4.50 eV.", "At a charge of +1, it has 1 Si at 1.66 Å, where O had 1 Si at 1.61 Å and 1 Sn at 2.05 Å (of which 1 Sn is now 2.33 Å away). At a charge of −1, it has 1 Si at 1.80 Å and 1 Sr at 2.34 Å, where O had 1 Si at 1.61 Å and 1 Sn at 2.05 Å (of which 1 Sn is now 3.10 Å away), and lies 1.6 Å off the site.", "HSE06 often makes so wide a gap too narrow, by a few tenths of an eV or, in the widest, by over 2 eV, so levels may lie further from one edge or both than is given, and one just inside the true gap may be missed."], "on_the_method": {"known_error": "Twenty donors' levels were 0.13 eV from measured ones on average, but the eight deeper than 0.1 eV were 0.3 off and the worst 1.2."}}, "run_times": {"this_property": ["Our DFT code, r²SCAN single point (28 atoms, 48 k-points): 28 s on 4 vCPUs (Intel Xeon).", "Our DFT code, HSE06 single point with band energies (28 atoms, 18 k-points, bands at 1 k-point): 35 s on 16 vCPUs (AMD EPYC).", "Our DFT code, r²SCAN single point with band energies (28 atoms, 75 k-points, bands at 4 k-points): 21 s on 4 vCPUs (Intel Xeon).", "Our DFT code, r²SCAN DFPT Γ-point phonons, permittivity and Born charges with their ground state (28 atoms, 48 k-points, further k-points of its own for the field's response): 81 s on 16 vCPUs (AMD EPYC).", "pydefect, finite-size charge corrections, 13 runs: 2 to 4 s each on 4 vCPUs (AMD EPYC), summing to 38 s.", "Its runs, timed or not, include those on the perfect crystal, and the semilocal search for the defect's structures."]}}